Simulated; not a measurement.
{"step": "COOH* → CO2* + H*", "face": "C54-TiSi₂(131)", "about": "Part of a network of reactions for the thermal atomic layer deposition of TiSi2 on itself. The slab was cut from the crystal at rev-vdW-DF2's lattice (a = 4.805, b = 8.267, c = 8.541 Å), and is 7.5 Å thick, with its lowest 50% of atoms held and Si and Ti outermost. In rev-vdW-DF2 its surface energy is 10% above that of the lowest face that was tried, (111), at chemical potentials midway between those of the film's equilibria with its two neighbouring solids. In rev-vdW-DF2's tests of this slab with Cl, CO and an adatom, a finer k-mesh than the energies' moved an energy of adsorption by up to 0.01 eV (0.8%), a wider cell (where the site was the same) by 0.008 eV (0.5%), and more held layers by 0.01 eV (0.7%), where the percentages are of those energies' mean size. By rev-vdW-DF2's static energies this ending would take up more Si even at the film's Si-poor limit, so a lone fragment here binds to a face that would probably be partly covered. The film is taken to be this form of the crystal, though it may grow in another, or be amorphous.", "method": "Plane-wave PAW DFT in our DFT code. rev-vdW-DF2 made the structures and vibrations, from starts that learned potentials proposed, and r²SCAN+rVV10, optB88-vdW and RPBE are single points on those structures. optB88-vdW is close kin to rev-vdW-DF2, so their agreement shows little, and RPBE has no dispersion, so it binds large fragments too weakly. A star marks what is adsorbed. Each fragment is alone in its cell on a clean face, where a film that grows is crowded and rough. Energies are electronic, with no zero-point energy unless they say so. The slab is Ti24Si48, with its lowest 36 atoms held, in a cell of 1.11 nm² by 22.5 Å, with a dipole correction. Its k-mesh is 2×2 shifted for structures and 3×3 shifted for energies, which are extrapolated from a Gaussian smearing of 0.2 eV. Each energy had a search for lower electronic states. rev-vdW-DF2's also tested for a magnet, and the other methods have spin only where it found one. Wavenumbers are with the slab held still, so by the reduced mass the stretch of a bond to one of its atoms is too low, by up to about half where that atom is much the lighter. Reactants and products are each at their lowest found, and apart, from runs that aren't among those timed here. Atoms count as bonded within 1.22 times the sum of their covalent radii plus 0.1 Å, and hollows of different stacking aren't told apart.", "search": "The learned potential PET-MAD began 18 scans and 40 guesses with the bonds half made, and refined the lowest, which it also tried at 24 other places. Another learned potential climbed from 32 copies of the lowest tops. DFT tried 4 of the lowest paths, and a lower one may exist. Moves between sites and conformers are taken to be faster than the step. One calculator jumped between all these structures, which is the likely cause of any warning on its trajectory's energy.", "known_errors": ["Against 15 barriers of small molecules on Ru, Rh, Ir and NiAl, derived from measurements (three are those of functionals that match molecular beams, one of them RPBE), the mean absolute error was 0.41 eV (46% of the mean size) in rev-vdW-DF2, 0.50 (55%) in r²SCAN+rVV10, 0.35 (39%) in optB88-vdW and 0.16 (18%) in RPBE. On average rev-vdW-DF2 put the 7 from the gas 0.56 eV (77%) too low, the 5 splittings on the surface 0.29 eV (31%) too low and the 3 recombinations 0.28 eV (22%) too high. In rev-vdW-DF2, 29 differences between them of over 0.2 eV (0.87 on average) were 58% off, and 86% had the right sign. So rev-vdW-DF2 missed our pass mark (0.2 eV and 25%, with differences under 50% off and 85% right in sign). RPBE met it. Trends between faces are barely tested. No measured case had a halogen, a precursor or a large ligand, or was on Mo or a silicide.", "A random 162 steps were searched again on PET-MAD alone, about three times as hard and from another seed. In rev-vdW-DF2 its top was over 0.1 eV lower (about 14% of a typical barrier) in 24, and that much higher in 11. Only 10 of the lower ones were converged saddles that lead to the products, and those were at most 0.5 eV lower.", "As a test of the program alone, VASP made r²SCAN+rVV10 single points on the same structures for 1099 steps of smaller fragments without spin. Its barriers differed from our DFT code's by a mean 0.004 eV (0.6% of their mean size), and by at most 0.03."], "outcome": "The top is a saddle that was converged on DFT's forces, with a negative curvature along its mode. DFT relaxations from its two sides gave the structures before and after it. Those could stop at 0.05 eV/Å, so either may be a shelf and no true minimum.", "top_above_the_reactants_eV": {"rev-vdW-DF2": 0.43, "r²SCAN+rVV10": 0.48, "optB88-vdW": 0.45, "RPBE": 0.45, "range": "0.05 eV, 11% of their mean size (0.05 eV without RPBE)"}, "reaction_energy_eV": {"rev-vdW-DF2": -0.57, "r²SCAN+rVV10": -0.54, "optB88-vdW": -0.61, "RPBE": -0.52, "range": "0.09 eV, 16% of their mean size (0.07 eV without RPBE)", "signs": "agree"}, "rates": {"about": "By transition-state theory, at kT/h over the highest in free energy of the top and the two sides, with no tunnelling, diffusion or count of equivalent paths. Where two fragments meet, a constant is per site, and is to be multiplied by both coverages. The adsorbate's atoms vibrate harmonically on a rigid slab, with imaginary modes and those under 50 cm⁻¹ raised to that, which understates the entropy of what is loosely bound.", "°C": [200, 300, 400], "forward": {"rev-vdW-DF2_zero_point_change_to_the_top_eV": -0.17, "rev-vdW-DF2_prefactor_over_the_top_at_300_°C_per_s": "6.1e+12", "log10_rate_constant_per_s": {"rev-vdW-DF2": [10.0, 10.5, 10.9], "r²SCAN+rVV10": [9.5, 10.1, 10.5], "optB88-vdW": [9.8, 10.3, 10.7], "RPBE": [9.8, 10.4, 10.8], "range": [0.5, 0.4, 0.4], "range_without_RPBE": [0.5, 0.4, 0.4]}}, "backward": {"rev-vdW-DF2_zero_point_change_to_the_top_eV": -0.05, "rev-vdW-DF2_prefactor_over_the_top_at_300_°C_per_s": "9.2e+12", "log10_rate_constant_per_s": {"rev-vdW-DF2": [2.7, 4.6, 5.8], "r²SCAN+rVV10": [2.6, 4.4, 5.7], "optB88-vdW": [2.1, 4.0, 5.4], "RPBE": [3.1, 4.8, 6.1], "range": [1.0, 0.8, 0.7], "range_without_RPBE": [0.6, 0.6, 0.4]}}}, "in_rev-vdW-DF2": {"apart": {"COOH*": "O to 1 Ti (×2); C to 1 Si and 2 Ti", "H*": "H to 2 Ti", "CO2*": "O to 1 Ti (×2); C to 1 Si and 2 Ti"}, "along_the_path": {"before": {"eV_against_the_top_on_the_structures_mesh": -0.44, "parting_O3–H4_Å": 0.99, "bonded": "O to 1 Ti (×2); C to 1 Si and 2 Ti"}, "top": {"eV_against_the_top_on_the_structures_mesh": 0.0, "parting_O3–H4_Å": 1.25, "bonded": "O to 1 Ti (×2); C to 1 Si and 2 Ti; H to 1 Ti"}, "after": {"eV_against_the_top_on_the_structures_mesh": -0.71, "parting_O3–H4_Å": 2.13, "bonded": "O to 1 Ti (×2); C to 1 Si and 2 Ti; H to 1 Si and 1 Ti"}}, "at_the_top": {"bonds_to_the_slab_Å": {"O1–Ti(s)": [1.93], "C2–Si(s)": [1.9], "C2–Ti(s)": [2.39, 2.44], "O3–Ti(s)": [2.21], "H4–Ti(s)": [2.04]}, "own_bonds_Å": {"O1–C2": 1.32, "C2–O3": 1.34, "O3–H4": 1.25}, "bader_charge_e": -1.53, "bader_charges_e": {"O1": -1.09, "C2": 0.44, "O3": -1.06, "H4": 0.19}, "work_function_eV": {"clean": 4.38, "with_it": 4.73}, "d_band_centre_of_the_bonded_atoms_when_clean_eV": 1.09, "largest_move_of_a_slab_atom_Å": 0.22, "wavenumbers_cm-1": "1250i 180 245 291 313 399 487 666 910 1041 1180 1233", "structure_Å": "O1 0.00 0.00 1.77; C2 0.80 -0.94 1.29; O3 0.61 -2.23 1.61; H4 -0.44 -2.80 1.24; Ti(s) -0.59 0.61 0.03; Ti(s) 0.37 -2.37 -0.58; Si(s) 2.10 -0.47 -0.02"}}, "run_times": ["a search for a fragment's poses with the learned potential PET-MAD (76 atoms): 540 s on 16 vCPUs (AMD EPYC).", "a search for a step's saddles with the learned potential PET-MAD (76 atoms): 567 s on 16 vCPUs (AMD EPYC).", "rev-vdW-DF2 search for a saddle and its ends in our DFT code, with the learned potential PET-MAD choosing the steps, 2 runs (76 atoms): 628 to 737 s each on 16 vCPUs (Intel Xeon).", "rev-vdW-DF2 relaxation of a slab in our DFT code (72 atoms): 31 s on 16 vCPUs (AMD EPYC).", "rev-vdW-DF2 single point on a slab in our DFT code, with a search for lower electronic states, 3 runs (72 to 76 atoms): 17 to 458 s each on 16 vCPUs (AMD EPYC, Intel Xeon).", "r²SCAN+rVV10 single point on a slab in our DFT code, with a search for lower electronic states, 2 runs (72 to 76 atoms): 97 to 282 s each on 16 vCPUs (AMD EPYC, Intel Xeon).", "optB88-vdW single point on a slab in our DFT code, with a search for lower electronic states, 2 runs (72 to 76 atoms): 37 to 41 s each on 16 vCPUs (AMD EPYC).", "RPBE single point on a slab in our DFT code, with a search for lower electronic states, 2 runs (72 to 76 atoms): 23 to 38 s each on 16 vCPUs (AMD EPYC, Intel Xeon).", "searches for saddles and their ends with a learned potential, and not DFT (76 atoms): 19 s on one shared H100.", "rev-vdW-DF2 force constants of an adsorbate by finite differences in our DFT code (76 atoms): 235 s on 16 vCPUs (AMD EPYC)."]}